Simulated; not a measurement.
{"property": "adsorption energy", "adsorbate": "SiMe3F", "adsorbate_name": "fluorotrimethylsilane", "adsorbate_formula": "C3H9FSi", "surface": "bare NiSi(010), in the setting Pnma, whose b is the shortest axis", "series": ["Adsorption of trimethylsilyl compounds, Me3SiX, on bare NiSi(010), in the setting Pnma, whose b is the shortest axis, changing the group X", "Adsorption of SiMe3F on bare silicides and aluminides, changing the compound"], "definition": "The energy of the slab with one adsorbate, less those of the relaxed clean slab and the free adsorbate, so that a negative one means binding. It has no zero-point, thermal or spin–orbit term.", "method": "Plane-wave PAW DFT, with a dipole correction and Gaussian smearing of 0.2 eV, extrapolated to none. r²SCAN+rVV10 relaxed the slabs at a cutoff of 570 eV with a shifted 2×2 mesh, and their energies are single points with a shifted 3×3 mesh. rev-vdW-DF2 and vdW-DF2 each relaxed the lowest structure and its references again, with no search of its own (so a looser form may be lower in it) and with the slab scaled to its own lattice, at 510 eV (570 for vdW-DF2). The free adsorbate is in a box, at Γ with 0.01 eV of smearing, relaxed from a conformer that the learned potential OrbMol chose. The DFT code's cutoffs are the middle of a smooth edge, and its single points have its search for lower electronic states. The slab's runs have no spin.", "slab": "The slab was cut from the bulk crystal, with 5 atomic layers. The lowest 2 are held at the bulk's places. Its cell has 40 Ni and 40 Si, and one adsorbate on one side, which is 0.89 per nm².", "search": "The learned potential PET-MAD with D3 and another learned potential proposed poses from 240 starts and 48 further moves. DFT took a few steps in 13 trials, and went on to relax 6. The search was for the whole molecule, and didn't look for its reactions, whose products may lie much lower. Starts were put in contact, so a barrier may lie between the gas and a structure here.", "known_errors": "This sort of face wasn't checked against measurements. On others r²SCAN+rVV10 mostly bound small adsorbates too strongly, with mean errors of 23% for atoms, radicals and CO on bare metals, 31% for other molecules there and 41% on bare conducting compounds. Against the RPA on its own structures, on Cu, Ru, Mo and TiN, r²SCAN+rVV10 bound molecules more strongly by 0.42 eV on average (44%, in 38 cases), and atoms and radicals by 0.45 eV (12%, in 17). rev-vdW-DF2 did so by 21% and 13%. In 70 random cases, two searches that were at least as thorough as this one differed by over 0.05 eV in five (by up to 1.2 eV, or about 50%), and in a sixth only one of them found a minimum with the molecule whole. So a lower structure is missed in a few per cent or more. In 25 cases, 1.3 to 2 times the area moved the energy by 0.02 eV on average (1%), and 0.19 at most. On ten metallic faces two more held layers moved CO's and O's energies by 0.06 eV on average (2%), and by 0.13 at most.", "notes": ["This five-layer slab takes a (1×2) distortion of up to 0.5 Å, which is calculated and not a measured one, and an adsorbate can change it.", "The energies here count from a higher, metastable form."], "adsorption_energy_eV": {"r²SCAN+rVV10": -0.55, "rev-vdW-DF2": -0.39, "vdW-DF2": -0.37}, "agreement": "The 3 functionals agree on the sign. They span 0.18 eV, or 33% of r²SCAN+rVV10's value.", "lower_product_from_another_start": {"about": "So in r²SCAN+rVV10 the whole adsorbate is at best metastable. The barrier to this wasn't calculated and may be high, and other products may lie lower.", "binding": "It is split into C3H9Si (bonded to the surface's Si) and F (bonded to the surface's Si). Within the adsorbate 1 Si–F bond opened.", "energy_from_the_same_zero_eV": {"r²SCAN+rVV10": -1.58, "rev-vdW-DF2": null, "vdW-DF2": -0.88}, "why_null": {"rev-vdW-DF2": "In that functional the slab distorted far from the adsorbate, so its energy isn't that of binding alone."}}, "log10_of_the_desorption_rate_per_s": {"about": "Only an estimate, which takes the binding energy for the barrier. Its prefactor of 1e16 per second is assumed, and could be off by two or three powers of ten. Each 0.1 eV of error in the energy is about another, and r²SCAN+rVV10 mostly binds too strongly, so the true rate is probably higher, and may lie outside the range. A reaction may come first.", "150 °C": {"r²SCAN+rVV10": 9, "range_over_the_functionals": [9, 12]}, "300 °C": {"r²SCAN+rVV10": 11, "range_over_the_functionals": [11, 13]}}, "in_r²SCAN+rVV10": {"geometry": {"about": "A bond here is a distance within 0.4 Å of the sum of two covalent radii, or 0.3 Å with H, and a partial one within about 0.7 Å.", "binding": "Its F is near enough to the surface's Ni for a long or partial bond.", "bonds_to_the_surface": {"adsorbate F (which had bonds to 1 Si) to surface Ni": {"ang": [2.25], "bond_index_ICOBI": [0.07]}}, "height_of_its_lowest_F_over_the_outermost_Ni_and_Si_ang": 2.17, "its_most_changed_bonds_free_and_adsorbed_ang": {"Si–F": [[1.61, 1.642]]}, "largest_move_in_the_slab_but_for_H_ang": {"Ni": 0.11}, "shortest_distance_to_its_periodic_images_ang": 5.36}, "parts_of_the_energy_eV": {"straining_the_slab": 0.03, "straining_the_adsorbate": 0.03, "between_its_periodic_images_without_the_slab": 0.0, "joining_the_two_in_those_shapes": -0.61}, "rVV10's_term_within_the_whole_eV": -0.32, "bader_charges_e": {"net_on_the_adsorbate's_atoms": -0.04, "at_its_closest_bonds_before_and_after": {"adsorbate F (which had bonds to 1 Si)": [-0.88, -0.9], "surface Ni": [-0.53, -0.36]}}, "dipole_of_the_free_adsorbate_debye": 1.78, "work_function_clean_and_covered_eV": [4.81, 4.0], "d_band_centre_of_the_clean_site_from_the_fermi_level_eV": {"Ni": -1.97}, "other_relaxed_structures": [{"binding": "Its F is bonded to 1 Si of the surface.", "closest_bonds": ["adsorbate F (which had bonds to 1 Si) to surface Si, 2.02 Å"], "energy_from_the_same_zero_eV": -0.51}], "structure": {"about": "In Å, from the slab's nearest atom, with z along the outward normal.", "cell_ang": [[10.179, 0.0, 0.0], [0.0, 11.095, 0.0], [0.0, 0.0, 28.0]], "adsorbate": ["Si -0.63 -0.02 3.51", "C -2.27 -0.88 3.57", "H -3.09 -0.19 3.39", "H -2.43 -1.36 4.54", "H -2.33 -1.66 2.80", "C 0.80 -1.18 3.59", "H 0.71 -1.99 2.86", "H 1.74 -0.66 3.39", "H 0.88 -1.64 4.59", "C -0.52 1.35 4.76", "H 0.43 1.89 4.66", "H -0.58 0.96 5.78", "H -1.33 2.07 4.62", "F -0.55 0.73 2.06"], "nearest_atoms_of_the_slab": ["Ni 0.00 0.00 0.00", "Ni -2.52 -0.74 -0.19", "Si 1.72 1.45 -0.12", "Si -0.73 -2.24 -0.12", "Si 1.86 -3.28 -0.10", "Si -3.25 -3.28 -0.11", "Si -3.38 1.45 -0.10", "Ni 2.60 -0.71 -0.18", "Si -1.45 0.87 -1.52", "Ni 0.12 2.53 -1.47"]}}, "as_the_other_functionals_relaxed_it": {"rev-vdW-DF2": {"lattice_longer_by_percent": 0.9, "distance_from_its_F_to_Ni_ang": 2.5, "clean_slab's_largest_move_from_r²SCAN+rVV10's_scaled_one_ang": 0.5}, "vdW-DF2": {"lattice_longer_by_percent": 4.0, "binding": "No atom of it is within bonding distance of the surface, and it has no ordinary hydrogen bond.", "distance_from_its_F_to_Ni_ang": 2.85, "clean_slab's_largest_move_from_r²SCAN+rVV10's_scaled_one_ang": 0.5}}, "orbital_levels_from_the_vacuum_eV": {"about": "An empty level within 1.2 eV of the vacuum is left out.", "r²SCAN+rVV10": {"free_adsorbate": {"highest_filled": -7.49}}}, "runs_below": "They are those on the slab with its adsorbate, and any that ran out of memory. The references' had like inputs, and are left out with their warnings. The first steps were stopped after six on purpose, which the DFT code can call a failure.", "run_times": ["relaxations with a learned potential, and not DFT (94 atoms): 40 s on one shared H100.", "search for poses with the learned potential PET-MAD-S 1.6.0 and D3 (94 atoms): 1,126 s on 16 vCPUs (AMD EPYC).", "r²SCAN+rVV10 first steps from several poses in the DFT code, 4 runs (94 atoms): 362 to 1,025 s each on 8 vCPUs (AMD EPYC).", "r²SCAN+rVV10 relaxation, 6 runs (94 atoms): 87 to 1,339 s each on 8 vCPUs (AMD EPYC, Intel Xeon).", "run in the DFT code that needed more memory: 1,200 s on 8 vCPUs (Intel Xeon).", "r²SCAN+rVV10 single point (94 atoms): 419 s on 16 vCPUs (AMD EPYC).", "r²SCAN+rVV10 single point, 3 runs (94 atoms): 319 to 1,145 s each on 8 vCPUs (AMD EPYC, Intel Xeon).", "rev-vdW-DF2 relaxation, 2 runs (94 atoms): 623 to 761 s each on 8 vCPUs (AMD EPYC, Intel Xeon).", "rev-vdW-DF2 single point, 2 runs (94 atoms): 115 to 203 s each on 8 vCPUs (AMD EPYC).", "vdW-DF2 relaxation, 2 runs (94 atoms): 555 to 654 s each on 8 vCPUs (AMD EPYC, Intel Xeon).", "vdW-DF2 single point, 2 runs (94 atoms): 158 to 166 s each on 8 vCPUs (AMD EPYC, Intel Xeon)."]}